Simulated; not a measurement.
{"formula": "ThAgSn", "space_group": "P6_3/mmc", "property": "relaxed structure and formation energy", "method": {"name": "r²SCAN", "program": "our DFT code", "known_error": "On alloys and other crystals with few anions or none in our tests, it missed measured formation enthalpies by 0.05 eV per atom and volumes by 1.5% on average. Its competing phases and elements may have used any of our builds. Put on one zero, their energies agreed within 0.13 meV per atom in nine of ten, but about one magnetic run in fifty ended in another state."}, "notes": ["A learned potential took the relaxation's first steps, and DFT finished it. No distortion of lower symmetry was looked for, except any that an order of spins or orbitals brings, so the crystal may be unstable against one.", "The values with spin–orbit coupling rest on a further run, with no atom moved. All the others leave it out. In our tests on ThN and ThTe, the coupling raised the formation energy by 0.01 eV per atom in our DFT code, but by 0.06 and 0.03 in VASP.", "The hull is built from a list of measured and predicted phases of these elements, in the same method. Most of those were relaxed by a learned potential and then loosely by DFT, which in a few left the potential's cell as it was.", "In our tests the cohesive energies of 22 transition metals missed by 0.4 eV per atom on average, and a compound carries its elements' errors in proportion.", "In our tests the cohesive energies of Th to Cm missed by up to 1 eV per atom.", "The states at the Fermi level are averaged over about 0.1 eV.", "The formation energy is relative to fcc Th, fcc Ag and grey Sn.", "Our list of phases has no other structure of this formula, so none was compared.", "r²SCAN puts grey tin, the reference for Sn, about 0.1 eV per atom too far below white tin, the metal (against the real difference in Mehl et al., arXiv:2010.07168). So a metal's formation energy can be about 0.1 eV too high for each Sn atom, as our fit to measured intermetallics also finds, with a wide scatter. That changes its energy above the hull only where elemental Sn is a competing phase.", "Thorium has no stable isotope, so this crystal is radioactive."], "values": {"formation_energy_eV_per_atom": -0.464, "energy_above_hull_meV_per_atom": 0, "cohesive_energy_eV_per_atom": 4.49, "band_gap_eV": 0.0, "states_at_fermi_level_per_eV_per_atom": 0.54, "unenhanced_sommerfeld_coefficient_mJ_per_K2_per_mol_of_atoms": 1.28, "density_g_per_cm3": 9.99, "volume_Å3_per_atom": 25.42, "magnetic_order": "none", "formation_energy_with_spin_orbit_eV_per_atom": -0.468, "band_gap_with_spin_orbit_eV": 0.0, "states_at_fermi_level_with_spin_orbit_per_eV_per_atom": 0.53, "dimensions_of_bonding": 3, "is_polar": false, "nearest_neighbours_Å": {"Ag–Sn": 2.76, "Th–Sn": 3.37}, "neighbours": {"Th": "6 Sn at 3.37 Å, 6 Ag at 3.37 Å and 2 Th at 3.84 Å", "Ag": "3 Sn at 2.76 Å and 6 Th at 3.37 Å", "Sn": "3 Ag at 2.76 Å and 6 Th at 3.37 Å"}, "lowest_mixture_of_other_formulas": [{"formula": "Th3Ag4Sn4", "space_group": "Immm", "share_of_atoms": 0.458, "formation_energy_eV_per_atom": -0.42, "structure_is_by_analogy": true}, {"formula": "Th5Sn4", "space_group": "P6_3/mcm", "share_of_atoms": 0.375, "formation_energy_eV_per_atom": -0.664, "structure_is_from": "the Materials Project"}, {"formula": "Ag", "share_of_atoms": 0.167}], "energy_above_that_mixture_meV_per_atom": -22}, "structure": {"cell": {"a": 4.787, "c": 7.684}, "sites": [["Th", "2a", 0, 0, 0], ["Ag", "2c", "1/3", "2/3", 0.25], ["Sn", "2d", "1/3", "2/3", 0.75]], "relaxed_in": "r²SCAN", "before_relaxation": {"source": "a calculated one from the Open Quantum Materials Database", "space_group": "P6_3/mmc", "cell": {"a": 4.83, "c": 7.536}, "sites": [["Th", "2a", 0, 0, 0], ["Ag", "2c", "1/3", "2/3", 0.25], ["Sn", "2d", "1/3", "2/3", 0.75]]}}, "notes_on_the_results": {"notes": ["The relaxed crystal is itself among the listed phases, one built by analogy with a form of CeAgSn.", "No lower state came from starting with parallel or opposed spins."]}, "run_times": {"relaxation_and_ground_state": ["The learned potential PET-MAD, first guess at the structure, which DFT may not use (6 atoms): 18 s on 4 vCPUs (AMD EPYC).", "Our DFT code, r²SCAN single point, 9 runs: from 7 s (6 atoms, 384 k-points, light settings) to 33 s (12 atoms, 192 k-points, spin-polarised, light settings) on 4 vCPUs (Intel Xeon), summing to 2.0 min.", "Our DFT code, r²SCAN single point, 2 runs (12 atoms, 160 k-points, spin-polarised, light settings): 10 to 22 s each on 16 vCPUs.", "Our DFT code, r²SCAN relaxation (6 atoms, 320 k-points, 3 steps): 11 s on 4 vCPUs (Intel Xeon).", "Our DFT code, r²SCAN single point with band energies (6 atoms, 320 k-points, bands at 138 k-points): 17 s on 4 vCPUs (Intel Xeon).", "Our DFT code, r²SCAN single point with density of states (6 atoms, 144 k-points, 1,152-point k-mesh for the density of states): 14 s on 4 vCPUs (Intel Xeon).", "Our DFT code, r²SCAN+SOC single point with density of states (6 atoms, 144 k-points, 1,152-point k-mesh for the density of states): 33 s on 16 vCPUs (Intel Xeon).", "Together these used 29 vCPU-minutes."]}}